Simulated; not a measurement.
{"title": "A matched pair for the selective deposition of Mo: MoOCl₄, with hexyne as the inhibitor, on TiN(100) and on Al₂O₃", "precursor": "MoOCl₄ [tetrachlorooxomolybdenum]", "inhibitor": "hexyne [3-hexyne]", "co-reactant": "H₂ [hydrogen]", "series": ["Selective deposition: each precursor, after hexyne [3-hexyne], on two surfaces. The first is bare TiN(100), and the second is amorphous Al₂O₃ with 7.2 OH per nm²", "Selective deposition: MoOCl₄ [tetrachlorooxomolybdenum], after each inhibitor, on two surfaces. The first is bare TiN(100), and the second is amorphous Al₂O₃ with 7.2 OH per nm²"], "method": "Plane-wave PAW DFT, on periodic slabs. Learned potentials quenched any glass and proposed the poses and paths, and r²SCAN+rVV10 refined the lowest, so it gives the structures, bond lengths and charges. The other functionals' energies are single points on those structures, with hybrids only where the slab has a gap. A lower pose or path may exist, and only a few sorts of first reaction were searched. On a layer those were up to three sorts at what is left of the surface, and one attack on the inhibitor.", "known_errors": "Such calculations failed our test of whether they predict a measured selectivity. A kinetic rule, which we fixed beforehand, turned their energies into a call of growth on one surface, on the other, or with no selectivity. It was right for 22 of 50 published cases (44%), where always saying “no selectivity” is right for 25. Of the 25 selective cases it got 6 and had 3 backwards, and it called 9 of the other 25 selective. Where all the functionals agreed it was right for 19 of 38. On 24 further cases it got 11, as does that same guess. This tests the slabs, the energies and that rule together, and says nothing of any one energy's accuracy. The simpler comparisons of rates that are given here weren't tested themselves, and neither they nor the methods' agreement should be read as a forecast of whether or where a film grows. Each surface is one small, ideal patch, which is taken to stay as it is. A rate is that of the most reactive site that was found, however scarce, so a face with few such sites can seem as reactive as one with many. Steps, grain boundaries, dirt, later reactions, the precursor's decomposition in the gas and the growth of nuclei are left out, so a ratio of first steps' rates isn't a film's selectivity. This method's transition states missed our check against measurements: r²SCAN+rVV10 put 18 of 19, mostly of small molecules on silicon and metals, lower against the gas than experiments do, and was off by 0.38 eV on average (76% of their mean size, or 3.7 decades in a rate at 250 °C), and rev-vdW-DF2 by 0.30 eV (59%). A second check judged r²SCAN+rVV10's mean errors by pass marks that we fixed beforehand. Its measurements are mostly of small molecules, and its desorptions mostly of weakly bound ones, near 200 K. The 55 free-energy barriers to desorption from metals were 22% off, mostly too high, which passes, but is no better than guessing one value for all (rev-vdW-DF2 was 30% off, mostly too low, and misses). Without Au and Ag r²SCAN+rVV10's error is 32%, which would miss. The 31 on bare oxides and graphite were 18% off, which passes (rev-vdW-DF2 was 29% off, and misses). The 20 prefactors of desorption were 1.5 decades off, mostly too high, which only just passes, but is no better than guessing one value for all. The 16 free-energy barriers to a first reaction on metals were 26% off, mostly too low, which misses (rev-vdW-DF2 was 26% off, mostly too low, and misses). The 14 free-energy barriers to a layer's decomposition on metals were 51% off, mostly too high, which misses, and is no better than guessing one value for all (rev-vdW-DF2 was 50% off, and misses). The worst was four times too high, in a perfect layer that left its fragments no free site, and 3 more layers gave no value. The 10 chances that a precursor reacts at a collision were 4.2 decades off, too high in 8, which misses, and is no better than guessing one value for all (rev-vdW-DF2 was 4.0 decades off, too high in 8, and misses). About half of those references are our estimates from the dose that saturates a face, whereas the calculation is for its best site. The 12 chances that H₂ or CH₄ reacts at a collision with a metal were 1.6 decades off, too high in 12, which passes (rev-vdW-DF2 was 1.0 decades off, too high in 10, and passes). The 43 full layers' densities were 27% off, which misses. On metals the outcome was right for 42 of 43 molecules that react on heating, and 18 of 27 that leave whole, which misses. Another 5 of its slowest cases hadn't ended. No rate was checked for a precursor of Mo, Ru or Hf, on a native oxide, or for any precursor on a layer. The Al₂O₃ slab isn't in its lowest form. The values here count from the slab as it was prepared, unless they say otherwise.", "definitions": "Energies are electronic ones, in eV, with no zero-point term. A binding energy, a top and a reaction energy count from the surface and the molecule apart, and are negative where they lie lower. A reaction's top is its highest saddle, or what stands in for one, and its products may lie higher still. Its barrier is that top above the whole molecule's bound state, as it's given. No barrier was searched between that state and the gas or a path's start, so the desorption barrier is taken as the binding's size. A reaction's values are those of the site where its path was followed, and its product may lie lower at another. A table of the fastest reaction's rates takes each method's own fastest at each temperature. But on a layer each reaction's way in from the gas was followed too, and gives the top where it's the harder step. A layer's loss counts from the intact layer, with any co-reactant apart. It's that of one of the better-held molecules, so a weaker one may go sooner, and the last ones later. A method that has no value for it is given r²SCAN+rVV10's in the fates. Those and the uptakes are a freshly dosed layer's, before any co-reactant. A star marks what is bound to the surface, and ·H a molecule or ligand that has taken up a hydrogen.", "rates": {"about": "Rates are by transition-state theory, from each named method's energies on r²SCAN+rVV10's structures, with a value for each temperature. The spread is the range of the methods' logarithms. rev-vdW-DF2 and optB88-vdW are close kin, so their agreement shows little. Gases are ideal, with their translation, rigid rotation, symmetry number and spin. Calculated vibrations are r²SCAN+rVV10's harmonic ones, of the whole molecule and of the surface's light atoms that it engages. A small imaginary one counts as real, and any under 50 cm⁻¹ is raised to that. Vibrations from the clean face are r²SCAN+rVV10's harmonic ones for the same sort of state without the inhibitor, so they leave out any entropy that crowding takes. Estimated vibrations come from a rule of ours, which turns a gas's rigid motions into soft vibrations and is fitted to calculated ones, so their prefactors are only typical ones. On 919 calculated states, most of them outside that fit, it misses the free energy's thermal part by 12% on average (about 13-fold in a rate at 280 °C), and by far more with bulky ligands, so it's shifted to match a like calculated state where there is one. Every site is taken to cover 0.2 nm², to match the calculated one, to ignore its neighbours and to trap each molecule that strikes it while it's empty. Desorption follows from that by detailed balance. “At once” marks a constant over kT/h, about 10¹³ s⁻¹, where this theory fails and no spread is given. A reaction's rate is how fast an unreacted site is converted for good, if that were its only reaction. A product can fall back until its by-product leaves, or until a further step uses it up, which is assumed to take a second. Only the time that a site spends unreacted is counted, so a rate can exceed that step's. A reaction with no barrier, whose product lies below the bound molecule, is taken straight from the gas, with no wait as that molecule, so its rate is an upper limit. A layer's group that leaves as a molecule counts as lost only once it's in the gas. An H atom that splits off an arriving molecule on a metal is assumed not to return. The rate includes the wait for a molecule, so it can't exceed the collisions, and methods that all reach that limit may still differ on the barrier. Tunnelling, other conformers and a weakly bound molecule's free gliding are left out, so the spread isn't the whole error. These are single steps on an ideal face, and not rates of growth.", "celsius": [250, 400, 550], "pressures_Pa": {"precursor": 10, "inhibitor": 100, "co-reactant": 100}}, "surfaces": {"TiN(100)": {"is": "bare TiN(100)", "work_function_eV": {"r²SCAN+rVV10": 2.79}}, "Al₂O₃": {"is": "amorphous Al₂O₃ with 7.2 OH per nm²", "note": "This is one patch of 1.1 nm² of one glass, whose sites differ from each other and from other patches'.", "slab's_band_edges_from_the_vacuum_eV": {"r²SCAN+rVV10": {"highest_filled": -6.72, "lowest_empty": -2.14}, "HSE06-D3(BJ)": {"highest_filled": -7.6, "lowest_empty": -1.92}}}}, "precursor_on_the_clean_surfaces": {"TiN(100)": {"cell": "1.16 nm², 104 atoms before the gas, 3×3 k-points and 540 eV", "doubts": ["Some of these results are doubtful; see the notes after them."], "whole_molecule": {"shortest_distances_Å": {"its O to the face's Ti": 1.75, "its Cl to the face's Ti": 2.41, "its Mo to the face's N": 2.2}, "its_most_stretched_bond": "Mo–O, by 22%", "bader_charge_of_the_bound_molecule_e": -1.71, "binding_energy_eV": {"r²SCAN+rVV10": -6.12, "rev-vdW-DF2": -5.04, "optB88-vdW": -5.32, "spread": "1.08 eV (18%)"}, "vibrations": "calculated", "desorption": {"log10_prefactor_per_second_at_400_C": 18.3, "log10_rate_constant_per_second": {"r²SCAN+rVV10": [-39.4, -26.5, -18.4], "rev-vdW-DF2": [-29.1, -18.5, -11.8], "optB88-vdW": [-31.7, -20.5, -13.5], "spread": [10.3, 8.0, 6.6]}}}, "fastest_reaction_by_r²SCAN+rVV10_at_400_C": {"equation": "MoOCl₄ → MoOCl₃* + Cl*", "doubts": ["Some of these results are doubtful; see the notes after them."], "sort": "scission of its Mo–Cl bond", "lengths_at_its_top_Å": {"Mo–Cl, parting": 3.35}, "bader_charge_of_the_gas's_atoms_at_its_end_e": -2.06, "barrier_eV": {"r²SCAN+rVV10": 0.66, "rev-vdW-DF2": 0.57, "optB88-vdW": 0.55, "spread": "0.11 eV (17%)"}, "top_eV": {"r²SCAN+rVV10": -5.46, "rev-vdW-DF2": -4.47, "optB88-vdW": -4.76, "spread": "0.99 eV (18%)"}, "reaction_energy_eV": {"r²SCAN+rVV10": -6.42, "rev-vdW-DF2": -5.38, "optB88-vdW": -5.67, "spread": "1.04 eV (16%)"}, "vibrations": "calculated", "log10_prefactor_per_second_at_400_C": 12.6, "notes_on_the_results": {"doubts": ["By r²SCAN+rVV10 at 400 °C its product mostly falls back, so its rate rests on the assumed further step, and would be higher if that is quicker."]}}, "log10_rate_of_the_fastest_reaction_per_site_per_second": {"r²SCAN+rVV10": [2.8, 2.1, 1.7], "rev-vdW-DF2": [3.1, 2.4, 2.0], "optB88-vdW": [3.2, 2.5, 2.1], "spread": [0.4, 0.4, 0.4]}, "notes_on_the_results": {"doubts": ["The bound molecule has a bond far longer than in the gas (Mo–O, by 22%), so it's only loosely called whole."]}}, "Al₂O₃": {"cell": "1.11 nm², 111 atoms before the gas, 1×1 k-points and 540 eV", "doubts": ["Some of these results are doubtful; see the notes after them."], "whole_molecule": {"shortest_distances_Å": {"its Mo to the face's O": 2.04, "its Cl to the face's H": 2.07, "its O to the face's H": 2.22}, "its_most_stretched_bond": "Mo–Cl, by 12%", "bader_charge_of_the_bound_molecule_e": -0.23, "binding_energy_eV": {"r²SCAN+rVV10": -1.62, "rev-vdW-DF2": -1.32, "optB88-vdW": -1.55, "HSE06-D3(BJ)": -1.74, "spread": "0.42 eV (26%)"}, "vibrations": "calculated", "desorption": {"log10_prefactor_per_second_at_400_C": 17.5, "log10_rate_constant_per_second": {"r²SCAN+rVV10": [3.6, 6.7, 8.7], "rev-vdW-DF2": [6.5, 9.0, 10.5], "optB88-vdW": [4.3, 7.2, 9.1], "HSE06-D3(BJ)": [2.4, 5.8, 7.9], "spread": [4.1, 3.2, 2.6]}}}, "fastest_reaction_by_r²SCAN+rVV10_at_400_C": {"equation": "O–H* + MoOCl₄ → O–MoOCl₃* + HCl", "sort": "exchange of its Cl with the face's O–H", "lengths_at_its_top_Å": {"O–H, parting": 1.22, "H–Cl, forming": 1.55, "Mo–O, forming": 1.88}, "barrier_eV": {"r²SCAN+rVV10": 0.35, "rev-vdW-DF2": 0.32, "optB88-vdW": 0.35, "HSE06-D3(BJ)": 0.36, "spread": "0.04 eV (11%)"}, "top_eV": {"r²SCAN+rVV10": -1.27, "rev-vdW-DF2": -0.99, "optB88-vdW": -1.2, "HSE06-D3(BJ)": -1.38, "spread": "0.39 eV (31%)"}, "reaction_energy_with_the_by_product_in_the_gas_eV": {"r²SCAN+rVV10": -1.16, "rev-vdW-DF2": -0.96, "optB88-vdW": -1.11, "HSE06-D3(BJ)": -1.36, "spread": "0.40 eV (34%)"}, "the_same_with_the_product_settled_to_a_lower_form_which_the_rates_do_not_use_eV": {"r²SCAN+rVV10": -1.3, "rev-vdW-DF2": -1.1, "optB88-vdW": -1.3, "HSE06-D3(BJ)": -1.56, "spread": "0.46 eV (35%)"}, "desorption_barrier_of_the_by_product_eV": {"r²SCAN+rVV10": 0.53, "rev-vdW-DF2": 0.45, "optB88-vdW": 0.54, "HSE06-D3(BJ)": 0.54, "spread": "0.09 eV (17%)"}, "vibrations": "calculated", "log10_prefactor_per_second_at_400_C": 13.2}, "log10_rate_of_the_fastest_reaction_per_site_per_second": {"r²SCAN+rVV10": [4.2, 4.1, 4.1], "rev-vdW-DF2": [4.2, 4.1, 4.0], "optB88-vdW": [4.2, 4.1, 4.1], "HSE06-D3(BJ)": [4.2, 4.1, 4.1], "spread": [0.0, 0.0, 0.1]}, "other_reactions": [{"equation": "MoOCl₄ → MoOCl₃* + Cl*", "doubts": ["Some of these results are doubtful; see the notes after them."], "r²SCAN+rVV10": {"top_eV": -0.3, "reaction_energy_eV": -1.38}, "notes_on_the_results": {"doubts": ["At 400 °C its product mostly falls back.", "Its saddle is very loose, or another motion's."]}}], "notes_on_the_results": {"doubts": ["One of the face's protons moved to, or well towards, another atom under the bound molecule. The binding includes that, and no barrier to it was searched for."]}}}, "inhibitor_on_the_clean_surfaces": {"TiN(100)": {"cell": "1.16 nm², 104 atoms before the gas, 3×3 k-points and 510 eV", "whole_molecule": {"shortest_distances_Å": {"its C to the face's Ti": 2.04}, "its_most_stretched_bond": "C–C, by 9%", "bader_charge_of_the_bound_molecule_e": -0.81, "binding_energy_eV": {"r²SCAN+rVV10": -1.14, "rev-vdW-DF2": -0.75, "optB88-vdW": -0.95, "spread": "0.39 eV (34%)"}, "vibrations": "calculated", "desorption": {"log10_prefactor_per_second_at_400_C": 17.6, "log10_rate_constant_per_second": {"r²SCAN+rVV10": [7.4, 9.7, 11.1], "rev-vdW-DF2": [11.1, 12.6, "at once"], "optB88-vdW": [9.1, 11.1, 12.2], "spread": [3.7, 2.9, null]}}}, "fastest_reaction_by_r²SCAN+rVV10_at_400_C": {"equation": "hexyne → C₆H₉* + H*, by C–H scission, on the face's metal atoms", "doubts": ["Some of these results are doubtful; see the notes after them."], "sort": "scission of one of its C–H bonds on the face's metal atoms", "lengths_at_its_top_Å": {"C–H, parting": 1.64}, "bader_charge_of_the_gas's_atoms_at_its_end_e": -1.1, "barrier_eV": {"r²SCAN+rVV10": 1.34, "rev-vdW-DF2": 1.21, "optB88-vdW": 1.23, "spread": "0.13 eV (10%)"}, "top_eV": {"r²SCAN+rVV10": 0.21, "rev-vdW-DF2": 0.46, "optB88-vdW": 0.28, "spread": "0.25 eV (119%)"}, "reaction_energy_eV": {"r²SCAN+rVV10": -0.83, "rev-vdW-DF2": -0.46, "optB88-vdW": -0.69, "spread": "0.37 eV (45%)"}, "vibrations": "calculated", "log10_prefactor_per_second_at_400_C": 13.7, "notes_on_the_results": {"doubts": ["By r²SCAN+rVV10 at 400 °C its H could return within a second, so its rate holds only if that H is carried off.", "Its reaction energy is that of a lower form of the product, to which no way was calculated."]}}, "log10_rate_of_the_fastest_reaction_per_site_per_second": {"r²SCAN+rVV10": [0.0, 0.3, 0.5], "rev-vdW-DF2": [-2.4, -1.6, -1.1], "optB88-vdW": [-0.6, -0.3, 0.0], "spread": [2.4, 1.9, 1.6]}, "other_reactions": [{"equation": "hexyne → C₆H₁₀*, with new covalent bonds", "r²SCAN+rVV10": {"top_eV": -0.08, "reaction_energy_eV": -0.85}, "notes_on_the_results": {"doubts": ["At 400 °C its product mostly falls back."]}}, {"equation": "hexyne → C₆H₉* + H*, by C–H scission, with the H going to the face's N", "r²SCAN+rVV10": {"top_eV": 0.12, "reaction_energy_eV": -0.33}, "notes_on_the_results": {"doubts": ["At 400 °C its product mostly falls back."]}}]}}, "inhibitor_layers": {"TiN(100)": {"form": "a layer of C₆H₉ from hexyne, held by C–Ti bonds (hexyne → C₆H₉* + ½ H₂)", "doubts": ["Some of these results are doubtful; see the notes after them."], "molecules_in_the_cell": 5, "molecules_per_nm2": 2.8, "height_Å": 5.1, "bonds_to_the_face": {"C–Ti": {"for_each_molecule": 2.0, "mean_Å": 2.38}}, "share_of_the_face_hidden_from_above": 0.89, "widest_opening_from_above_Å": 1.5, "widest_opening_with_one_missing_Å": 4.6, "energy_of_adding_the_first_eV": {"r²SCAN+rVV10": -0.92, "rev-vdW-DF2": -0.7, "optB88-vdW": -0.86, "spread": "0.22 eV (24%)"}, "notes_on_the_results": {"doubts": ["The program warned of the cell with 1 molecule (density in vacuum).", "The program warned of the cell with 2 molecules (density in vacuum).", "The program warned of the cell with 3 molecules (density in vacuum).", "The program warned of the cell with 4 molecules (density in vacuum).", "The program warned of the cell with 5 molecules (density in vacuum).", "The program warned of the cell with 6 molecules (density in vacuum).", "The program warned of the layer with a hole (density in vacuum)."]}}, "Al₂O₃": {"no_layer": "No layer was built, since by r²SCAN+rVV10 the whole molecule leaves within a second even at 100 °C, and no reaction that was found would leave a lasting product within an hour at 1 kPa and up to 400 °C."}}, "precursor_on_a_layer_with_one_molecule_missing": {"TiN(100)": {"cell": "1.78 nm², with 220 atoms in the slab and its layer, 2×2 k-points and a cutoff of 540 eV", "not_searched": ["No further reaction was searched, since in the learned potential the precursor reacts freely with the face itself."], "whole_molecule": {"shortest_distances_Å": {"its Cl to the face's Ti": 2.39, "its O to the face's Ti": 1.76}, "height_of_its_Mo_above_the_undisturbed_layer's_highest_heavy_atom_Å": -2.4, "bader_charge_of_the_bound_molecule_e": -1.82, "binding_energy_eV": {"r²SCAN+rVV10": -5.43, "rev-vdW-DF2": -4.37, "optB88-vdW": -4.69, "spread": "1.06 eV (20%)"}, "vibrations": "estimated", "desorption": {"log10_prefactor_per_second_at_400_C": 18.9, "log10_rate_constant_per_second": {"r²SCAN+rVV10": [-32.7, -21.2, -13.9], "rev-vdW-DF2": [-22.4, -13.2, -7.4], "optB88-vdW": [-25.6, -15.6, -9.4], "spread": [10.3, 8.0, 6.5]}}}, "fastest_reaction_by_r²SCAN+rVV10_at_400_C": {"equation": "MoOCl₄ → MoOCl₃* + Cl*", "doubts": ["Some of these results are doubtful; see the notes after them."], "sort": "scission of its Mo–Cl bond", "lengths_at_its_top_Å": {"Mo–Cl, parting": 3.44}, "barrier_eV": {"r²SCAN+rVV10": 0.62, "rev-vdW-DF2": 0.56, "optB88-vdW": 0.54, "spread": "0.08 eV (13%)"}, "top_eV": {"r²SCAN+rVV10": -4.81, "rev-vdW-DF2": -3.8, "optB88-vdW": -4.16, "spread": "1.01 eV (21%)"}, "reaction_energy_eV": {"r²SCAN+rVV10": -4.98, "rev-vdW-DF2": -3.98, "optB88-vdW": -4.34, "spread": "1.00 eV (20%)"}, "vibrations": "from the clean face and estimated", "log10_prefactor_per_second_at_400_C": 13.2, "notes_on_the_results": {"doubts": ["By r²SCAN+rVV10 at 400 °C its product mostly falls back, so its rate rests on the assumed further step, and would be higher if that is quicker."]}}, "log10_rate_of_the_fastest_reaction_per_site_per_second": {"r²SCAN+rVV10": [-4.3, -3.2, -2.5], "rev-vdW-DF2": [-3.7, -2.7, -2.1], "optB88-vdW": [-3.3, -2.5, -1.9], "spread": [1.0, 0.7, 0.6]}}}, "run_times": {"about": "Measured hours of all the calculations that this pair draws on, most of which other records share. A card is a GPU.", "programs": ["dft", "dft", "PET-MAD-S 1.6.0", "dft-python", "simple-dftd3 1.7"], "r²SCAN+rVV10": {"core_hours": 1411.0}, "rev-vdW-DF2": {"core_hours": 108.02}, "optB88-vdW": {"core_hours": 99.52}, "HSE06-D3(BJ)": {"core_hours": 0.85, "card_hours": 0.06}, "ωB97M-V": {"core_hours": 2.21, "card_hours": 0.06}, "searches, and other runs": {"core_hours": 456.83, "card_hours": 0.2}}}